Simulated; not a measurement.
{"material": "amorphous Ta₂O₅ on GaP", "family": "amorphous insulators on silicon, germanium and other cubic channels", "design": {"channel": "GaP", "host": "Ta", "guest": null, "share": 0.1, "nitrogen": 0}, "what": "one periodic stack of amorphous Ta₂O₅ and GaP(001), with two interfaces", "formula": "Ga48Ta32O92P40", "method": "A stack is periodic, with two abrupt interfaces on GaP(001), and has no native oxide, interlayer, hydrogen or fixed charge. Both of the channel's faces end in Ga. The insulator has just enough extra anions to take the electrons of the faces' cut bonds. The insulator was melted and quenched between the faces by the learned potential PET-MAD, with every mass set to 25 u, under restraints that keep the channel whole, its back bonds free of anions, the anions apart and the film unpolarised. Then r²SCAN relaxed it for up to about eight steps at one k-point, with the channel's inner planes held, and lined up the two sides by the potentials at their atoms. The insulator's edges are medians over 6 cells of the glass alone, which PET-MAD quenched and r²SCAN relaxed. They are from PBE0 with 1/ε∞ of exact exchange, in one snapshot of PET-MAD's zero-point and 300 K vibrations. The channel's edges are HSE06's at r²SCAN's lattice, with the valence edge raised as spin–orbit coupling raises r²SCAN's. The code is our DFT code, but for the channel's lattice and spin–orbit shift and the glass's ε∞, which are VASP's.", "check_against_measurements": {"summary": "This method failed its check, against internal photoemission from one group on 12 channels and photoemission from seven groups on silicon. Between channels, a change in the insulator's conduction edge over the channel's valence edge was 0.68 eV off (root mean square), where 0.5 was allowed and predicting no change gives 0.70. A change of insulator was 0.69 eV off for electrons, against 0.64, and 0.87 for holes, against 0.92. Without silica, both were about twice as far off as predicting no change. Against internal photoemission, the conduction edges of insulators other than silica lay 0.5 eV too low on silicon, on average, and 0.5 eV too high on germanium. Barriers for holes were 0.7 eV too high on average, and Al₂O₃'s and HfO₂'s on silicon 0.9 to 2.3 eV too high. Nine of the alloy channels weren't compared, SiGe among them. The channel's gap, which the barrier for electrons subtracts, is unchecked, as are the density, the permittivity and the bonds.", "properties": {}}, "caveats": ["The potential feels no long-range field, and it sets where the ions near the interface end up, and so the interface's dipole. Melting eight pairs again in r²SCAN moved their mean barriers by up to 0.7 eV, and the standard errors leave that out.", "A stack has a gap if r²SCAN gives it over 0.3 eV at its one k-point. The others are averaged in, and the mean is unsound if they are the majority.", "By our own rule, a cell is partly crystallised if its cations' strongest Bragg peak is over half a perfect crystal's. Glassy ones have 0.15 to 0.4 of it, and some lie between.", "The hybrid's gaps of these glasses can miss those of real films by about 2 eV either way. Silica's is 9.9 eV against a measured 8.9 (Afanas'ev and Stesmans, 2000)."], "this_stack": {"electron_barrier_ev": 0.802, "hole_barrier_ev": 2.64, "r2scan_gap_at_one_k_point_ev": 1.963}, "mean_of_all_stacks": {"electron_barrier_ev": 0.711, "hole_barrier_ev": 2.731, "percent_with_a_gap": 100.0}, "partly_crystallised": false, "strongest_bragg_peak_of_the_cations": 0.365, "mean_atom_of_the_channel_faces": {"bonds_to_insulator_anions": 2.062, "bonds_to_insulator_cations": 0.0, "bonds_along_the_face": 0.0, "share_with_under_four_bonds": 0.0}, "largest_force_left_ev_angstrom": 0.231, "quench_ps": 13.8, "structure_from_learned_potential": {"lattice_angstrom": [[10.9, 0.0, 0.0], [0.0, 10.9, 0.0], [0.0, 0.0, 33.664]], "sites_fractional": [["Ga", 0.0163, 0.0184, 0.4031], ["Ga", 0.2257, 0.2425, 0.4064], ["Ga", 0.032, 0.5244, 0.4151], ["Ga", 0.2107, 0.7289, 0.4191], ["Ga", 0.5184, 0.0226, 0.3991], ["Ga", 0.7311, 0.2163, 0.4028], ["Ga", 0.5117, 0.5135, 0.3962], ["Ga", 0.7333, 0.7296, 0.4078], ["P", 0.1248, 0.386, 0.3657], ["P", 0.3662, 0.1302, 0.3652], ["P", 0.1339, 0.8736, 0.3681], ["P", 0.3669, 0.637, 0.3661], ["P", 0.6323, 0.3714, 0.3637], ["P", 0.8753, 0.1196, 0.3617], ["P", 0.629, 0.8716, 0.3649], ["P", 0.8778, 0.6188, 0.3693], ["Ga", 0.0012, 0.255, 0.3248], ["Ga", 0.251, 0.998, 0.3245], ["Ga", 0.9996, 0.7504, 0.3272], ["Ga", 0.2533, 0.5042, 0.3246], ["Ga", 0.4975, 0.252, 0.3244], ["Ga", 0.7503, 0.9948, 0.323], ["Ga", 0.4981, 0.7509, 0.3246], ["Ga", 0.7554, 0.5012, 0.3246], ["P", 0.125, 0.125, 0.2833], ["P", 0.375, 0.375, 0.2833], ["P", 0.125, 0.625, 0.2833], ["P", 0.375, 0.875, 0.2833], ["P", 0.625, 0.125, 0.2833], ["P", 0.875, 0.375, 0.2833], ["P", 0.625, 0.625, 0.2833], ["P", 0.875, 0.875, 0.2833], ["Ga", 0.0, 0.0, 0.2428], ["Ga", 0.25, 0.25, 0.2428], ["Ga", 0.0, 0.5, 0.2428], ["Ga", 0.25, 0.75, 0.2428], ["Ga", 0.5, 0.0, 0.2428], ["Ga", 0.75, 0.25, 0.2428], ["Ga", 0.5, 0.5, 0.2428], ["Ga", 0.75, 0.75, 0.2428], ["P", 0.125, 0.375, 0.2024], ["P", 0.375, 0.125, 0.2024], ["P", 0.125, 0.875, 0.2024], ["P", 0.375, 0.625, 0.2024], ["P", 0.625, 0.375, 0.2024], ["P", 0.875, 0.125, 0.2024], ["P", 0.625, 0.875, 0.2024], ["P", 0.875, 0.625, 0.2024], ["Ga", 0.0, 0.25, 0.1619], ["Ga", 0.25, 0.0, 0.1619], ["Ga", 0.0, 0.75, 0.1619], ["Ga", 0.25, 0.5, 0.1619], ["Ga", 0.5, 0.25, 0.1619], ["Ga", 0.75, 0.0, 0.1619], ["Ga", 0.5, 0.75, 0.1619], ["Ga", 0.75, 0.5, 0.1619], ["P", 0.125, 0.125, 0.1214], ["P", 0.375, 0.375, 0.1214], ["P", 0.125, 0.625, 0.1214], ["P", 0.375, 0.875, 0.1214], ["P", 0.625, 0.125, 0.1214], ["P", 0.875, 0.375, 0.1214], ["P", 0.625, 0.625, 0.1214], ["P", 0.875, 0.875, 0.1214], ["Ga", 0.0026, 0.0018, 0.0799], ["Ga", 0.2547, 0.242, 0.0817], ["Ga", 0.9976, 0.5022, 0.081], ["Ga", 0.2467, 0.7512, 0.0811], ["Ga", 0.4987, 0.0024, 0.081], ["Ga", 0.7469, 0.2537, 0.0803], ["Ga", 0.5027, 0.4987, 0.0811], ["Ga", 0.7529, 0.7449, 0.0819], ["P", 0.1293, 0.3727, 0.0468], ["P", 0.3744, 0.1193, 0.0368], ["P", 0.1279, 0.8745, 0.0371], ["P", 0.3748, 0.6256, 0.0436], ["P", 0.6213, 0.3762, 0.0368], ["P", 0.8732, 0.129, 0.042], ["P", 0.6216, 0.8682, 0.0454], ["P", 0.8711, 0.6233, 0.0377], ["Ga", 0.0035, 0.2587, 0.0065], ["Ga", 0.278, 0.9685, 0.9954], ["Ga", 0.9792, 0.7687, 0.9999], ["Ga", 0.2605, 0.4852, 0.0079], ["Ga", 0.4769, 0.2655, 0.9977], ["Ga", 0.7487, 0.9896, 0.0082], ["Ga", 0.4951, 0.7529, 0.0042], ["Ga", 0.7168, 0.5299, 0.9975], ["O", 0.0008, 0.1981, 0.5791], ["O", 0.2771, 0.8993, 0.8496], ["O", 0.9812, 0.4578, 0.5797], ["O", 0.5341, 0.7495, 0.4975], ["O", 0.764, 0.9387, 0.7688], ["O", 0.5026, 0.4967, 0.9188], ["Ta", 0.4795, 0.137, 0.8501], ["Ta", 0.0044, 0.4787, 0.5251], ["O", 0.8461, 0.3542, 0.7395], ["O", 0.779, 0.2524, 0.9435], ["O", 0.8339, 0.3382, 0.8698], ["O", 0.9676, 0.8871, 0.5272], ["O", 0.5358, 0.0777, 0.5838], ["O", 0.1855, 0.0007, 0.5687], ["Ta", 0.8697, 0.8989, 0.819], ["O", 0.2497, 0.4861, 0.9097], ["Ta", 0.5904, 0.9603, 0.7609], ["Ta", 0.9103, 0.0231, 0.6631], ["O", 0.7297, 0.0387, 0.6451], ["O", 0.8461, 0.0661, 0.8394], ["O", 0.0831, 0.1642, 0.4275], ["O", 0.6539, 0.6016, 0.8622], ["O", 0.5582, 0.0779, 0.8034], ["Ta", 0.9346, 0.2077, 0.8525], ["O", 0.2349, 0.7449, 0.9074], ["O", 0.2833, 0.1621, 0.7119], ["O", 0.8626, 0.8875, 0.9832], ["Ta", 0.3181, 0.7686, 0.8027], ["Ta", 0.6397, 0.1541, 0.6188], ["O", 0.8939, 0.1046, 0.7198], ["O", 0.0432, 0.6931, 0.4373], ["O", 0.536, 0.0613, 0.7207], ["O", 0.2745, 0.2961, 0.4564], ["Ta", 0.0882, 0.7072, 0.7628], ["O", 0.3901, 0.8542, 0.603], ["O", 0.9942, 0.5232, 0.9054], ["Ta", 0.4091, 0.8611, 0.4854], ["O", 0.0063, 0.7424, 0.9457], ["O", 0.9835, 0.9328, 0.4481], ["Ta", 0.8819, 0.8701, 0.9219], ["O", 0.7611, 0.9975, 0.9195], ["O", 0.018, 0.1196, 0.5078], ["O", 0.1735, 0.4549, 0.518], ["O", 0.0822, 0.0214, 0.6786], ["O", 0.5099, 0.2445, 0.9436], ["O", 0.9741, 0.2666, 0.8029], ["O", 0.2221, 0.5537, 0.4361], ["O", 0.2699, 0.9321, 0.7744], ["Ta", 0.8823, 0.3982, 0.9236], ["O", 0.3888, 0.975, 0.5251], ["O", 0.272, 0.6928, 0.7556], ["O", 0.7926, 0.7709, 0.4582], ["O", 0.6851, 0.6632, 0.7747], ["O", 0.427, 0.662, 0.8285], ["O", 0.0019, 0.252, 0.9081], ["Ta", 0.0242, 0.0272, 0.5578], ["O", 0.95, 0.3833, 0.9745], ["O", 0.358, 0.3811, 0.9782], ["O", 0.3367, 0.0966, 0.6303], ["O", 0.4478, 0.9418, 0.441], ["O", 0.6148, 0.6204, 0.427], ["O", 0.2499, 0.9895, 0.9399], ["Ta", 0.976, 0.2446, 0.4711], ["O", 0.4916, 0.8392, 0.7884], ["O", 0.4086, 0.5283, 0.5118], ["O", 0.5364, 0.2117, 0.6576], ["Ta", 0.405, 0.1004, 0.6819], ["O", 0.7487, 0.5034, 0.9423], ["O", 0.4472, 0.0116, 0.8884], ["O", 0.0113, 0.9898, 0.9193], ["O", 0.494, 0.7616, 0.9083], ["O", 0.6325, 0.1675, 0.8757], ["O", 0.0465, 0.5609, 0.7386], ["O", 0.0339, 0.9391, 0.8095], ["O", 0.7439, 0.2788, 0.5964], ["O", 0.6805, 0.514, 0.5078], ["O", 0.9497, 0.981, 0.6089], ["O", 0.9125, 0.7602, 0.7763], ["O", 0.7506, 0.7447, 0.9236], ["Ta", 0.9267, 0.4656, 0.7075], ["O", 0.1182, 0.1083, 0.7638], ["Ta", 0.9118, 0.3124, 0.6083], ["O", 0.9115, 0.3357, 0.5165], ["O", 0.2635, 0.2297, 0.9161], ["Ta", 0.9483, 0.7923, 0.4775], ["Ta", 0.3846, 0.3682, 0.9158], ["O", 0.6954, 0.84, 0.8347], ["Ta", 0.3641, 0.9971, 0.5834], ["O", 0.3206, 0.1387, 0.8231], ["Ta", 0.6637, 0.1412, 0.9308], ["Ta", 0.556, 0.5769, 0.4831], ["Ta", 0.6188, 0.6349, 0.9166], ["Ta", 0.9802, 0.2236, 0.7459], ["O", 0.4611, 0.4594, 0.4461], ["O", 0.1486, 0.7146, 0.8159], ["O", 0.5974, 0.6431, 0.9786], ["Ta", 0.1894, 0.9922, 0.721], ["O", 0.439, 0.3028, 0.8664], ["O", 0.613, 0.1284, 0.4247], ["O", 0.0599, 0.333, 0.7135], ["O", 0.3338, 0.9422, 0.6945], ["O", 0.0988, 0.1204, 0.8585], ["O", 0.0997, 0.8392, 0.7279], ["O", 0.8302, 0.2258, 0.4476], ["Ta", 0.2943, 0.4557, 0.4749], ["Ta", 0.6042, 0.7057, 0.8194], ["O", 0.3934, 0.8528, 0.9722], ["O", 0.1605, 0.5865, 0.9779], ["Ta", 0.7843, 0.7702, 0.7302], ["O", 0.9614, 0.6371, 0.5107], ["O", 0.9101, 0.8227, 0.8674], ["Ta", 0.1261, 0.1279, 0.9238], ["O", 0.8621, 0.8716, 0.6919], ["O", 0.2672, 0.783, 0.4684], ["O", 0.1021, 0.1548, 0.9775], ["O", 0.626, 0.8277, 0.7211], ["O", 0.9151, 0.4324, 0.6536], ["Ta", 0.1348, 0.6102, 0.9248], ["O", 0.8261, 0.6146, 0.7086], ["Ta", 0.1909, 0.0272, 0.8177], ["O", 0.0181, 0.4184, 0.458], ["O", 0.626, 0.0732, 0.9821], ["O", 0.9157, 0.1973, 0.6502], ["Ta", 0.3565, 0.87, 0.9104]]}, "structure_after_r2scan": {"lattice_angstrom": [[10.9, 0.0, 0.0], [0.0, 10.9, 0.0], [0.0, 0.0, 33.664]], "sites_fractional": [["Ga", 0.0196, 0.0217, 0.4014], ["Ga", 0.2265, 0.2448, 0.4064], ["Ga", 0.0195, 0.525, 0.4114], ["Ga", 0.2191, 0.7253, 0.4195], ["Ga", 0.514, 0.0167, 0.3996], ["Ga", 0.7231, 0.2163, 0.4009], ["Ga", 0.5149, 0.5148, 0.3974], ["Ga", 0.733, 0.7331, 0.4072], ["P", 0.1264, 0.3895, 0.3657], ["P", 0.3641, 0.1288, 0.3654], ["P", 0.1367, 0.8743, 0.3674], ["P", 0.3682, 0.6366, 0.3668], ["P", 0.6289, 0.3721, 0.3628], ["P", 0.874, 0.1215, 0.3616], ["P", 0.6302, 0.873, 0.3641], ["P", 0.8731, 0.621, 0.3674], ["Ga", 0.0017, 0.256, 0.3249], ["Ga", 0.2504, 0.998, 0.324], ["Ga", 0.0012, 0.7523, 0.3268], ["Ga", 0.2547, 0.5057, 0.3244], ["Ga", 0.4953, 0.2499, 0.3243], ["Ga", 0.7508, 0.996, 0.3226], ["Ga", 0.4987, 0.7513, 0.3247], ["Ga", 0.7531, 0.5002, 0.3238], ["P", 0.125, 0.125, 0.2833], ["P", 0.375, 0.375, 0.2833], ["P", 0.125, 0.625, 0.2833], ["P", 0.375, 0.875, 0.2833], ["P", 0.625, 0.125, 0.2833], ["P", 0.875, 0.375, 0.2833], ["P", 0.625, 0.625, 0.2833], ["P", 0.875, 0.875, 0.2833], ["Ga", 0.0, 0.0, 0.2428], ["Ga", 0.25, 0.25, 0.2428], ["Ga", 0.0, 0.5, 0.2428], ["Ga", 0.25, 0.75, 0.2428], ["Ga", 0.5, 0.0, 0.2428], ["Ga", 0.75, 0.25, 0.2428], ["Ga", 0.5, 0.5, 0.2428], ["Ga", 0.75, 0.75, 0.2428], ["P", 0.125, 0.375, 0.2024], ["P", 0.375, 0.125, 0.2024], ["P", 0.125, 0.875, 0.2024], ["P", 0.375, 0.625, 0.2024], ["P", 0.625, 0.375, 0.2024], ["P", 0.875, 0.125, 0.2024], ["P", 0.625, 0.875, 0.2024], ["P", 0.875, 0.625, 0.2024], ["Ga", 0.0, 0.25, 0.1619], ["Ga", 0.25, 0.0, 0.1619], ["Ga", 0.0, 0.75, 0.1619], ["Ga", 0.25, 0.5, 0.1619], ["Ga", 0.5, 0.25, 0.1619], ["Ga", 0.75, 0.0, 0.1619], ["Ga", 0.5, 0.75, 0.1619], ["Ga", 0.75, 0.5, 0.1619], ["P", 0.125, 0.125, 0.1214], ["P", 0.375, 0.375, 0.1214], ["P", 0.125, 0.625, 0.1214], ["P", 0.375, 0.875, 0.1214], ["P", 0.625, 0.125, 0.1214], ["P", 0.875, 0.375, 0.1214], ["P", 0.625, 0.625, 0.1214], ["P", 0.875, 0.875, 0.1214], ["Ga", 0.0015, 0.0016, 0.0797], ["Ga", 0.2542, 0.2432, 0.0818], ["Ga", 0.9979, 0.5018, 0.0807], ["Ga", 0.2467, 0.751, 0.0809], ["Ga", 0.4998, 0.0019, 0.0811], ["Ga", 0.7469, 0.253, 0.0798], ["Ga", 0.5029, 0.4981, 0.0809], ["Ga", 0.7543, 0.7439, 0.0817], ["P", 0.1289, 0.3722, 0.0453], ["P", 0.376, 0.1219, 0.0367], ["P", 0.1262, 0.8736, 0.0363], ["P", 0.3745, 0.6241, 0.0428], ["P", 0.6214, 0.3771, 0.0352], ["P", 0.8723, 0.1279, 0.0403], ["P", 0.6243, 0.8684, 0.045], ["P", 0.8728, 0.6234, 0.036], ["Ga", 0.0028, 0.2578, 0.0047], ["Ga", 0.274, 0.9756, 0.9967], ["Ga", 0.98, 0.7681, 0.9969], ["Ga", 0.2601, 0.4849, 0.0061], ["Ga", 0.4747, 0.2684, 0.9962], ["Ga", 0.7514, 0.9853, 0.0057], ["Ga", 0.499, 0.7503, 0.0045], ["Ga", 0.7181, 0.5308, 0.9957], ["O", 0.9985, 0.2024, 0.5752], ["O", 0.2407, 0.9104, 0.8365], ["O", 0.9889, 0.4621, 0.5778], ["O", 0.5264, 0.7506, 0.4935], ["O", 0.7477, 0.951, 0.7638], ["O", 0.5074, 0.4932, 0.9159], ["Ta", 0.4639, 0.1333, 0.847], ["Ta", 0.0164, 0.4807, 0.523], ["O", 0.829, 0.3622, 0.7336], ["O", 0.7702, 0.2606, 0.9415], ["O", 0.83, 0.3426, 0.8673], ["O", 0.9759, 0.8862, 0.5244], ["O", 0.5375, 0.0865, 0.5686], ["O", 0.1884, 0.022, 0.5599], ["Ta", 0.8566, 0.908, 0.8134], ["O", 0.2558, 0.4904, 0.9064], ["Ta", 0.5749, 0.9718, 0.7562], ["Ta", 0.8945, 0.0292, 0.6561], ["O", 0.7161, 0.0379, 0.6342], ["O", 0.8313, 0.0741, 0.8359], ["O", 0.0784, 0.1717, 0.4263], ["O", 0.6378, 0.6143, 0.8582], ["O", 0.5449, 0.0899, 0.7993], ["Ta", 0.9264, 0.2108, 0.848], ["O", 0.2382, 0.7525, 0.9046], ["O", 0.2708, 0.1641, 0.6927], ["O", 0.8648, 0.8864, 0.9792], ["Ta", 0.2973, 0.786, 0.7968], ["Ta", 0.6326, 0.1579, 0.6074], ["O", 0.8818, 0.1118, 0.713], ["O", 0.0499, 0.6868, 0.4327], ["O", 0.5217, 0.0732, 0.7153], ["O", 0.2851, 0.2939, 0.4546], ["Ta", 0.0764, 0.7167, 0.7533], ["O", 0.388, 0.8473, 0.5515], ["O", 0.9999, 0.5199, 0.9032], ["Ta", 0.399, 0.8678, 0.486], ["O", 0.0091, 0.7421, 0.9421], ["O", 0.9955, 0.931, 0.4457], ["Ta", 0.8864, 0.8708, 0.9176], ["O", 0.7769, 0.006, 0.917], ["O", 0.9938, 0.1192, 0.5039], ["O", 0.1823, 0.4437, 0.5179], ["O", 0.0671, 0.0253, 0.6694], ["O", 0.5068, 0.2408, 0.9421], ["O", 0.9606, 0.2671, 0.797], ["O", 0.2481, 0.5611, 0.442], ["O", 0.2559, 0.9477, 0.7649], ["Ta", 0.8835, 0.3972, 0.9214], ["O", 0.3813, 0.0353, 0.5062], ["O", 0.2561, 0.708, 0.7482], ["O", 0.8042, 0.7714, 0.4563], ["O", 0.6655, 0.6777, 0.7714], ["O", 0.4067, 0.6826, 0.8242], ["O", 0.9929, 0.247, 0.9054], ["Ta", 0.0207, 0.0317, 0.553], ["O", 0.9499, 0.3818, 0.9722], ["O", 0.3557, 0.3812, 0.9754], ["O", 0.3634, 0.0385, 0.6192], ["O", 0.4472, 0.9152, 0.4367], ["O", 0.6194, 0.6214, 0.4266], ["O", 0.2542, 0.9963, 0.9414], ["Ta", 0.9678, 0.2524, 0.4683], ["O", 0.474, 0.8545, 0.7836], ["O", 0.4272, 0.5156, 0.5144], ["O", 0.5211, 0.2088, 0.6451], ["Ta", 0.4029, 0.0894, 0.6715], ["O", 0.7524, 0.5087, 0.9397], ["O", 0.4206, 0.9944, 0.8807], ["O", 0.0244, 0.9819, 0.9139], ["O", 0.4981, 0.7617, 0.9113], ["O", 0.6153, 0.1441, 0.8757], ["O", 0.0313, 0.573, 0.7274], ["O", 0.0121, 0.9646, 0.7992], ["O", 0.7365, 0.2852, 0.5865], ["O", 0.6997, 0.5346, 0.508], ["O", 0.9408, 0.9848, 0.6027], ["O", 0.8972, 0.7726, 0.7695], ["O", 0.755, 0.7468, 0.9179], ["Ta", 0.9054, 0.4751, 0.7006], ["O", 0.1137, 0.1256, 0.7527], ["Ta", 0.9023, 0.3189, 0.6009], ["O", 0.9133, 0.3431, 0.5153], ["O", 0.2603, 0.2313, 0.9112], ["Ta", 0.9607, 0.791, 0.4745], ["Ta", 0.3867, 0.3676, 0.9137], ["O", 0.6793, 0.8547, 0.8305], ["Ta", 0.3679, 0.0068, 0.562], ["O", 0.3091, 0.1485, 0.8184], ["Ta", 0.6636, 0.1396, 0.9294], ["Ta", 0.5658, 0.5811, 0.4844], ["Ta", 0.623, 0.6341, 0.9144], ["Ta", 0.9632, 0.234, 0.7392], ["O", 0.4774, 0.4546, 0.4473], ["O", 0.1269, 0.7235, 0.8071], ["O", 0.6004, 0.6452, 0.9766], ["Ta", 0.1782, 0.0021, 0.7116], ["O", 0.4405, 0.3007, 0.8642], ["O", 0.6112, 0.1235, 0.424], ["O", 0.0402, 0.3421, 0.7058], ["O", 0.3235, 0.9387, 0.689], ["O", 0.089, 0.1286, 0.8533], ["O", 0.0817, 0.8534, 0.7203], ["O", 0.822, 0.2432, 0.4449], ["Ta", 0.3121, 0.4496, 0.4764], ["Ta", 0.5861, 0.7206, 0.8162], ["O", 0.3929, 0.8541, 0.9744], ["O", 0.1635, 0.5855, 0.9745], ["Ta", 0.7673, 0.7802, 0.7253], ["O", 0.981, 0.6401, 0.5084], ["O", 0.9042, 0.8337, 0.8609], ["Ta", 0.1238, 0.1281, 0.9202], ["O", 0.8433, 0.8789, 0.686], ["O", 0.2523, 0.7993, 0.4691], ["O", 0.097, 0.1566, 0.9734], ["O", 0.6083, 0.8399, 0.7166], ["O", 0.8892, 0.4383, 0.6474], ["Ta", 0.1383, 0.6112, 0.9218], ["O", 0.8026, 0.6231, 0.7036], ["Ta", 0.1738, 0.045, 0.8081], ["O", 0.0199, 0.4235, 0.4561], ["O", 0.6252, 0.0588, 0.9777], ["O", 0.8954, 0.2023, 0.643], ["Ta", 0.3602, 0.8681, 0.9158]]}, "definitions": "The barrier for holes is the channel's valence edge less the insulator's, and that for electrons is the insulator's conduction edge less the channel's. By our own rule, the glass's valence edge passes over one filled level for every 20 anions, which in oxides usually puts it 0.2 to 0.7 eV under the highest, and with nitrogen can put it further. Its conduction edge passes over up to as many empty levels that are spread over fewer than ten atoms.", "run_times": ["r²SCAN and HSE06 on the channel's crystal in our DFT code (8 atoms): 15 s on 16 vCPUs (AMD EPYC).", "melt, quench and vibrations of the glass with PET-MAD, 6 runs (98 atoms): 900 to 1,981 s each on 4 vCPUs (AMD EPYC, Intel Xeon).", "r²SCAN relaxation of the glass in our DFT code, 6 runs (98 atoms): 135 to 507 s each on 16 vCPUs (AMD EPYC, Intel Xeon).", "levels of the glass in our DFT code, once with HSE06 and twice with dielectric-dependent PBE0, 6 runs (98 atoms): 205 to 414 s each on 16 vCPUs (AMD EPYC).", "melt and quench of the insulator on the channel with PET-MAD, 10 runs (212 atoms): 488 to 17,994 s each on 16 vCPUs (AMD EPYC, Intel Xeon).", "r²SCAN relaxation of the stack in our DFT code, 10 runs (212 atoms): 161 to 490 s each on 16 vCPUs (AMD EPYC, Intel Xeon)."]}